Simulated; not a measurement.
{"formula": "Rb2AgHgCl6", "space_group": "P2_1/c", "property": "orbital make-up of the electronic states", "method": {"name": "r²SCAN+rVV10, with Löwdin's projections of the states", "program": "our DFT code", "known_error": "In our tests on 61 crystals, our DFT code and VASP agreed within 0.05 eV on a centre and 1 point on a share nine times in ten, but another choice of orbitals often changes a share by 10 to 60% of itself, and typically moves a centre by 0.1 eV, or by 0.3 for an early metal's d and 0.7 for a metal's p."}, "notes": ["Our DFT code projects the states on free atoms' orbitals, made orthogonal by Löwdin's method, and our own script averages over energy, so counts and shares are approximate.", "A shell's centre is the mean energy of the middle 80% of its filled states, over all its element's atoms, and its marks are the means around their 10% and 90% points. Its count includes its share of the bonds, so a formally empty shell has one too.", "Energies are from the valence-band top, and states are counted down to −12 eV, or −17 for Rb 4p, Hg 5d and Cl 3p. A shell may have gaps between its marks, so its centre is a mean and needn't be a level. Weight in a distant band can pull a mark far out, and the centre too.", "The shares of the highest filled and the lowest empty state are means over any states that are degenerate with them. Those within 0.3 eV can differ, since a flatter band nearby can outweigh that state.", "The rest of the states lies in shells that aren't named, such as most elements' outer s, or in no orbital, as between the atoms. Most metals' empty p shells aren't projected on, so their neighbours' counts and shares take in part of that weight.", "These states are calculated without spin–orbit coupling, which would split Hg 5d and Rb 4p.", "The remaining notes are on the crystal's structure and ground state.", "Without a U, the gap in r²SCAN+rVV10 of a compound with moments on an open d shell can be several times too narrow.", "r²SCAN+rVV10 can choose the wrong magnetic order, or give one to a crystal that really has none."], "caution": "The crystal's structure or ground state is in some doubt; see the notes after the results.", "structure": {"cell": {"a": 7.536, "b": 7.173, "c": 12.688, "beta": 125.2}, "sites": [["Rb", "4e", 0.2493, 0.03, 0.7491], ["Ag", "2a", 0, 0, 0], ["Hg", "2d", 0.5, 0, 0.5], ["Cl", "4e", 0.1735, 0.005, 0.2339], ["Cl", "4e", 0.2284, 0.7324, 0.0282], ["Cl", "4e", 0.3353, 0.2354, 0.0291]], "relaxed_in": "r²SCAN+rVV10", "starting_structure": "a calculated one from the Alexandria database"}, "values": {"filled_shells": {"Rb 4p": {"electrons_per_atom": 6.0, "centre_eV": -9.49, "lower_mark_eV": -9.5, "upper_mark_eV": -9.5}, "Ag 4d": {"electrons_per_atom": 9.5, "centre_eV": -3.39, "lower_mark_eV": -4.7, "upper_mark_eV": -1.4}, "Hg 5d": {"electrons_per_atom": 9.9, "centre_eV": -6.19, "lower_mark_eV": -6.8, "upper_mark_eV": -4.3}, "Cl 3p": {"electrons_per_atom": 5.6, "centre_eV": -2.25, "lower_mark_eV": -4.6, "upper_mark_eV": -1.2}}, "shares_within_0.3_eV_of_the_valence_band_top_percent": {"Cl 3p": 68, "Ag 4d": 26, "Hg 5d": 4, "the rest": 3}, "shares_within_0.3_eV_of_the_conduction_band_bottom_percent": {"Cl 3p": 62, "Ag 4d": 31, "Hg 5d": 4, "the rest": 3}, "shares_of_the_highest_filled_state_percent": {"Cl 3p": 68, "Ag 4d": 24, "Hg 5d": 5, "the rest": 2}, "shares_of_the_lowest_empty_state_percent": {"Cl 3p": 61, "Ag 4d": 31, "Hg 5d": 3, "the rest": 5}}, "ground_state": {"method": "r²SCAN+rVV10", "program": "our DFT code", "energy_above_hull_meV_per_atom": 28, "magnetic_order": "antiferromagnetic"}, "notes_on_the_results": {"notes": ["The highest energy at which Rb 4p holds most of the states is −9.41 eV, and the next band begins 2.40 eV above that.", "The remaining notes are on the crystal's structure and ground state.", "The ground state's band edges weren't searched for again with spin–orbit coupling, so its gap with that may be too wide."]}, "run_times": {"this_property": ["Our DFT code, r²SCAN+rVV10 single point with density of states (40 atoms, 36 k-points, 200-point k-mesh for the density of states, spin-polarised): 6.5 min on 16 vCPUs (Intel Xeon)."]}}